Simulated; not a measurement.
{"formula": "Sr4Ru3O12", "space_group": "Pmn2_1", "property": "magnetic moments under pressure", "method": {"name": "r²SCAN, from cells of slightly less and more volume with the shape and atoms relaxed, at 0 K", "program": "dft", "known_error": "In our tests of r²SCAN on three strongly magnetic metals, the net moment's fall with pressure was within 12% of the measured one in two of them, but three times too small in YFe₂, and in 29 crystals whose d ln m/d ln V was 1 or more, another meta-GGA found no magnetic order in half, and typically differed by a factor of two in the rest."}, "notes": ["The remaining notes are on the crystal's structure and ground state.", "Without a U, r²SCAN can turn an insulating oxide or halide with moments into a metal.", "r²SCAN can give a metal moments that are too large, or that the real one lacks, and can choose the wrong order."], "caution": "Some of these results are doubtful; see the notes after them.", "values": {"log_moment_slope_with_log_volume": 0.3, "hydrostatic_bulk_modulus_GPa": 109}, "structure": {"cell": {"a": 5.489, "b": 18.2, "c": 9.719}, "sites": [["Sr", "2a", 0, 0.0024, 0], ["Sr", "2a", 0, 0.1144, 0.3082], ["Sr", "2a", 0, 0.2597, 0.6613], ["Sr", "2a", 0, 0.3808, 0.9871], ["Sr", "2a", 0, 0.4969, 0.3335], ["Sr", "2a", 0, 0.6068, 0.0103], ["Sr", "2a", 0, 0.7534, 0.6617], ["Sr", "2a", 0, 0.8852, 0.3491], ["Ru", "2a", 0, 0.0618, 0.664], ["Ru", "2a", 0, 0.1877, 0.9923], ["Ru", "2a", 0, 0.3096, 0.3275], ["Ru", "2a", 0, 0.5591, 0.662], ["Ru", "2a", 0, 0.6842, 0.3228], ["Ru", "2a", 0, 0.8127, 0.9986], ["O", "2a", 0, 0.0189, 0.4902], ["O", "2a", 0, 0.1139, 0.8483], ["O", "2a", 0, 0.2615, 0.1373], ["O", "2a", 0, 0.3618, 0.4897], ["O", "2a", 0, 0.5072, 0.8217], ["O", "2a", 0, 0.6387, 0.5107], ["O", "2a", 0, 0.7281, 0.137], ["O", "2a", 0, 0.8859, 0.8703], ["O", "4b", 0.2402, 0.6218, 0.2681], ["O", "4b", 0.2426, 0.1359, 0.0801], ["O", "4b", 0.2457, 0.2387, 0.3888], ["O", "4b", 0.2473, 0.5104, 0.5744], ["O", "4b", 0.2485, 0.7553, 0.3895], ["O", "4b", 0.2476, 0.9926, 0.2281], ["O", "4b", 0.2489, 0.374, 0.2572], ["O", "4b", 0.2491, 0.8588, 0.1094]], "relaxed_in": "r²SCAN", "starting_structure": "a calculated one from the Materials Project"}, "ground_state": {"method": "r²SCAN", "program": "dft", "energy_above_hull_meV_per_atom": 12, "magnetic_order": "ferrimagnetic"}, "notes_on_the_results": {"notes": ["Those differ slightly, which adds to the error of any difference between the runs, and can by itself fail a check.", "With 2% less and more volume (steps of 0.02 in ln V), and the shape and atoms relaxed, in the same magnetic order, the pressure changes by +2.32 and −2.04 GPa, which is a bulk modulus of 109 GPa. Each 1% of volume changes a by 0.24%, b by 0.42% and c by 0.34%.", "The integral of the spin density's size, which is 0.38 μB per atom, changes by −0.61% when squeezed and by +0.60% when stretched, so d ln m/d ln V is 0.30. The net moment changes by −0.006 and +0.003 μB per formula unit.", "Its elastic constants didn't settle whether the structure is mechanically stable, and these results are for it with its symmetry kept.", "The remaining notes are on the crystal's structure and ground state.", "The crystal's relaxation moved far from the starting structure.", "The crystal's relaxation began in space group Pnma with 76 atoms in the primitive cell, and didn't keep that symmetry.", "The ground state's Fermi level lies about 0.3 eV below a gap of about 0.4 eV, with 4 holes between them for every 76 atoms.", "The ground state leaves out spin–orbit coupling, which is strong on Ru, and can change or remove the moments, and with them the order and any gap."]}, "run_times": {"this_property": ["r²SCAN relaxation in a fixed cell, 3 runs (76 atoms, 135 k-points, spin-polarised): from 7.2 min (4 steps) to 27 min (5 steps) on 16 vCPUs, summing to 56 min.", "r²SCAN relaxation in a fixed cell, 3 runs (76 atoms, 135 k-points, spin-polarised): from 64 min (4 steps) to 2.0 h (9 steps) on 16 vCPUs (AMD EPYC), summing to 4.5 h.", "Together these used 87 vCPU-hours."]}}